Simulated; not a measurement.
{"formula": "Tl2Ru2O7", "space_group": "Fd-3m", "property": "effective masses", "method": {"name": "r²SCAN without spin–orbit coupling or phonons, as the bare bands' conductivity masses, averaged over each edge's carriers at 300 K", "program": "The DFT code and BoltzTraP2 26.3.1", "known_error": "Our tests don't cover masses that fail their checks, or that are from a gap under 0.1 eV."}, "notes": ["Carrier masses, by BoltzTraP2 on the DFT code's bands in r²SCAN without spin–orbit coupling, whose gap is 0.07 eV. They are averaged over the carriers in all of a band edge's valleys at 300 K, with one relaxation time, and over magnetic domains. Below, k is in the reciprocal axes of the conventional cell. The figures in these notes are only a guide, and aren't given as values.", "The remaining notes are on the crystal's structure and ground state.", "The magnetic orders were compared without spin–orbit coupling, which is strong on Ru, and can change which is lowest.", "r²SCAN can choose the wrong magnetic order, or give one to a crystal that really has none."], "caution": "Some of these results are doubtful; see the notes after them.", "structure": {"origin_choice": 2, "cell": {"a": 10.217}, "sites": [["Tl", "16c", 0, 0, 0], ["Ru", "16d", 0.5, 0.5, 0.5], ["O", "8a", 0.125, 0.125, 0.125], ["O", "48f", 0.4244, 0.125, 0.125]], "relaxed_in": "r²SCAN", "starting_structure": "a calculated one from the Materials Project"}, "values": {"electron_mass_mₑ": null, "hole_mass_mₑ": null}, "ground_state": {"method": "r²SCAN", "program": "dft", "energy_above_hull_meV_per_atom": 0, "magnetic_order": "antiferromagnetic", "kind_of_order_is_decided_in_this_method": false}, "notes_on_the_results": {"notes": ["Electrons, whose edge lies at a point near k = (0.6, 0, 0): 1.65 mₑ in all directions. Their density-of-states mass, with all bands and valleys, is 4.12 mₑ. At the edge's own wavevector, the next band of its spin lies 0.15 eV higher. Among the states within 0.1 eV of the edge, that vertical distance falls to zero.", "Holes, whose edge lies at a point near k = (0.9, 0.41, 0): 1.10 mₑ in all directions. Their density-of-states mass, with all bands and valleys, is 3.57 mₑ. At the edge's own wavevector, the next band of its spin lies 0.23 eV lower. Among the states within 0.1 eV of the edge, that vertical distance falls to zero.", "With a gap under 0.1 eV the masses are unsure, since a slight error in the levels could close it, or change a light mass greatly.", "The remaining notes are on the crystal's structure and ground state.", "The magnetic order is undecided, since the states that were compared may fill their orbitals differently.", "In its magnetic order, a distortion shifts atoms by up to 0.03 Å, which is averaged out in the structure that is given.", "Without a U, the gap in r²SCAN of a compound with moments on an open d shell can be several times too narrow."]}, "run_times": {"this_property": ["r²SCAN single point with band energies, 7 runs (22 atoms, 5×5×5 k-mesh, spin-polarised): from 12 s (bands at 2 k-points) to 88 s (bands at 320 k-points) on 16 vCPUs (AMD EPYC), summing to 5.5 min.", "BoltzTraP2, band interpolation and Boltzmann transport (22 atoms, 12 bands, 761 irreducible k-points): 47 s on 4 vCPUs (AMD EPYC).", "Together these used 92 vCPU-minutes."]}}